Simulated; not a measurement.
{"formula": "Rb5AsSe4Cl2", "space_group": "Amm2", "property": "refractive index and optical absorption", "method": {"name": "r²SCAN+rVV10 by independent particles, moved to HSE06's gap, without excitons, local fields, phonons or spin–orbit coupling", "program": "dft", "known_error": "In our tests on 54 crystals with direct gaps over 1.2 eV, it missed the refractive index measured below the gap by 3% on average, while Abbe numbers were about a quarter too high, and absorption near the edge was often only half the measured."}, "notes": ["The onsets share the error of HSE06's gap. In our tests on 150 semiconductors to which it gave 1 to 4 eV, HSE06 missed the measured gap by 0.3 eV on average, and was up to about 1 eV too narrow in ionic ones.", "Coordinates of k are in the reciprocal axes of the conventional cell.", "The remaining notes are on the crystal's structure and ground state.", "The gap in r²SCAN+rVV10 is typically 20 to 30% too narrow, by our tests."], "structure": {"cell": {"a": 10.095, "b": 10.965, "c": 7.956}, "sites": [["Rb", "2a", 0, 0, 0], ["Rb", "8f", 0.2514, 0.1924, 0.497], ["As", "2b", 0.5, 0, 0.0269], ["Se", "4c", 0.3117, 0, 0.857], ["Se", "4e", 0.5, 0.1699, 0.199], ["Cl", "4d", 0, 0.2401, 0.2465]], "relaxed_in": "r²SCAN+rVV10", "starting_structure": "a calculated one from the Alexandria database"}, "values": {"refractive_index_at_long_wavelengths": 1.86, "electronic_permittivity": 3.45, "refractive_index_at_589_nm": 1.94, "refractive_index_at_589_nm_by_polarisation": {"along a": 1.93, "along b": 1.95, "along c": 1.94}, "birefringence_at_long_wavelengths": 0.007, "birefringence_at_589_nm": 0.023, "abbe_number": null, "onset_of_direct_absorption_at_1_per_μm_eV": 2.9, "onset_above_band_gap_eV": 0.56, "onset_of_direct_absorption_at_10_per_μm_eV": 3.39, "direct_absorption_at_589_nm_per_μm": 0, "efficiency_of_an_ideal_solar_cell_0.5_μm_thick_by_direct_absorption_percent": 7.0}, "ground_state": {"method": "r²SCAN+rVV10", "program": "dft", "energy_above_hull_meV_per_atom": 71, "magnetic_order": "none"}, "notes_on_the_results": {"notes": ["Every transition is moved up by 0.71 eV, which makes the least direct gap 2.35 eV, as in HSE06. That is also its band gap.", "The transition across r²SCAN+rVV10's least direct gap, at the zone-boundary point k = (0, 1, 0), is weak: its Kane energy 2|p|²/m is 0.02 eV, as a mean over polarisations (0.00 along a, 0.05 along b and 0.00 along c). No transition at that point up to 3.0 eV higher has a mean Kane energy of 1 eV.", "Direct absorption that is under 1 per μm, but can still matter in a thick piece, begins at the least direct gap of 2.35 eV.", "Some polarisation reaches 1 per μm at 2.80 eV, and at 3.12 eV all of them do, a spread of 0.32 eV. By axis, it is first reached at 2.96 eV along a, 3.12 eV along b and 2.80 eV along c.", "Up to 9 eV, the mean ε₂, smoothed by 0.1 eV, has peaks of 1.9 at 3.5 eV, 4.5 at 5.8 eV and 4.4 at 6.4 eV.", "The mean index rises by 0.0817 from 656 to 486 nm, for an Abbe number of 11.5, which doesn't count, since the crystal absorbs at or near those wavelengths.", "Sunlight (AM1.5G) offers 8.2 mA/cm² above the band gap of 2.35 eV, of which a film 500 nm thick on a mirror, with no reflection at its front, absorbs 3.7. With only the radiative loss of a perfect absorber with that gap, a film's efficiency would be 7.0%."]}, "run_times": {"this_property": ["HSE06 single point (12 atoms, 32 k-points): 28 s on 16 vCPUs (Intel Xeon).", "r²SCAN+rVV10 single point with independent-particle optics (12 atoms, 48 k-points, 144 bands, k·p interpolation between the k-points): 2.0 min on 4 vCPUs (Intel Xeon).", "r²SCAN+rVV10 single point with independent-particle optics (12 atoms, 48 k-points, 1 k-point for the optics, 26 empty bands): 71 s on 4 vCPUs (Intel Xeon).", "Together these used 20 vCPU-minutes."]}}